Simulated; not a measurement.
{"title": "Dissociative adsorption, on bare Pt(111): AlMe₃ monomer dissociates at its bond to Me", "sort": "dissociative adsorption", "process": "Steps of this sort occur in chemical vapour and atomic layer deposition. These molecules and this surface are one of many combinations that were calculated for comparison, and need not be a working process.", "equation": "AlMe₃ → AlMe₂* + Me*", "notation": "A star marks what is bound to the surface. Me is methyl. AlMe₃ arrives as a monomer. Such compounds can form dimers or chains, and the energies leave out what it takes to part those.", "surface": "bare Pt(111)", "molecules": ["AlMe₃, trimethylaluminium (TMA)"], "series": [{"series": "on several surfaces: AlMe₃ monomer dissociates at its bond to Me", "what_changes": "the surface", "here": "bare Pt(111)"}, {"series": "on bare Pt(111): MMe₃ dissociates at its bond to Me", "what_changes": "the central atom M", "here": "Al (monomer)"}, {"series": "on bare Pt(111): AlL₃ dissociates at its bond to L", "what_changes": "the ligand L", "here": "Me (monomer)"}, {"series": "on bare Pt(111): a precursor of Al dissociates at its bond to Me", "what_changes": "the rest of the precursor", "here": "AlMe₃ monomer"}, {"series": "on bare Pt(111): AlMe₃ monomer loses one Me after another, the first as it arrives from the gas", "what_changes": "the number of ligands already lost", "here": 0}], "method": {"slab": "The slab was cut from the bulk crystal, with 4 atomic layers. The lowest 2 are held at the bulk's places. The cell has r²SCAN+rVV10's own lattice constants. For this record DFT relaxed all but the 32 held atoms of the slab's 64 (Pt₆₄), in a periodic cell of 11.10 by 11.10 Å at 120° (1.07 nm²) that is 25 Å high.", "dft": "Plane-wave PAW DFT in our DFT code, with a cutoff of 570 eV (around which the plane waves fade out), a 3×3 mesh of k-points centred on Γ, Gaussian smearing of 0.2 eV and a dipole correction. Each gas is one molecule in a box, at the same cutoff. Structures were converged on r²SCAN+rVV10's own forces, to 0.03 eV/Å unless a doubt says otherwise, by our optimiser, in which a learned potential only chooses the next point. Each energy is then a single point with a search for lower electronic states, magnetic ones included. The values in rev-vdW-DF2 and RPBE are such single points on r²SCAN+rVV10's structures, and not those methods' own minima or saddles. RPBE has no dispersion term, so can put a state that dispersion binds, as it does a large adsorbed molecule, far too high.", "search": "Paths were searched with the potential PET-MAD (PET-MAD-S 1.6, learned from r²SCAN without spin), with D3(BJ) added. From 4 choices of reacting atoms it relaxed 224 poses with the bonds half made, tried to climb from 32 of them to saddles, and drove the bonds from 20 other starts, and found 21 paths, repeats included. The choices were of these sorts: over one Pt atom; with the molecule's Al brought to a Pt atom bonded to nine Pt, and its C to a Pt atom bonded to nine Pt. A second learned potential made 154 further searches for saddles and relaxed 200 poses of the adsorbed gas. 8 of the lowest paths were then tried in DFT. The record gives one that runs downhill from the gas if there is one, and otherwise the lowest, preferring those without side reactions. Each saddle has a negative curvature in DFT, and was followed down on both sides. A lower path, or another reaction altogether, may exist. Any barrier between the gas and the path's start wasn't searched for in DFT.", "zero_point_terms": "They are harmonic, from the vibrations of 14 atoms at and around the reacting bonds, with all the others held. Each is for r²SCAN+rVV10's own states, and needn't suit a method whose value is between others.", "warnings": "The optimiser's points go through the program's interface for dynamics, which can warn of a trajectory's energy whenever the search jumps to an unrelated structure. A real change of electronic state at a given structure shows against its single point, and is then listed as a doubt."}, "known_errors": ["This sort of step missed our check against measurements. Against 10 barriers from the gas to the dissociation of H₂, CH₄ and NH₃ on elemental metals, derived from experiments, r²SCAN+rVV10 was off by 0.34 eV on average (55% of their mean size), and too low in 9. Of 24 differences over 0.3 eV between those cases, r²SCAN+rVV10 had the right sign in 24, and was off by 0.26 eV (35%) on average. Most of the references are for a rigid face, where ours relaxes. That of H₂ on Ru is on the way in from the gas, where ours is a later saddle. No precursor was checked.", "In 97 random steps of this kind, searched with one potential, a second search with twice the tries found a path more than 0.1 eV lower, or one with no barrier, in 16, where barriers averaged 0.9 eV. Three slower ones hadn't ended, and neither search can find a mechanism that wasn't among its routes.", "On our structures, mostly of non-metals, VASP's single points repeated 133 of r²SCAN+rVV10's barriers to 0.008 eV on average (1% of their mean size), and 159 reaction energies to 0.012 eV (1%). A finer k-mesh moved such values by under 0.01 eV on average (under 1%), and by 0.17 eV at most.", "Energies are electronic ones, extrapolated to no smearing, with no zero-point, thermal or entropy terms and no spin–orbit coupling. They hold for this slab and coverage, and the slab's size wasn't varied for this case."], "doubts": ["Some of these results are doubtful; see the notes after them."], "reacting_bonds": {"site_and_mechanism": "over one Pt atom", "bonds_to_break": ["Al65–C66"], "pairs_that_the_search_drew_together": ["Al65–Pt60", "C66–Pt60"]}, "outcome": "One saddle was found on the path.", "values": [{"quantity": "barrier, for a later part of the step, with further reactions", "definition": "The energy of the saddle less that of the path's start. It isn't that of the equation as written, since other bonds have changed too (in the path's start, Pt55–Al65, Pt56–Al65 and Pt56–C74 formed, and Al65–C74 parted).", "eV": {"r²SCAN+rVV10": 0.05, "rev-vdW-DF2": 0.04, "RPBE": 0.03}, "agreement": "The slab's 2 methods with dispersion span 0.01 eV.", "zero_point_term_to_add_eV": {"r²SCAN+rVV10": -0.01}}, {"quantity": "saddle's energy from the gas, for a later part of the step", "definition": "The energy of the saddle less that of the reactants apart. It's negative where the saddle lies below the gas's level.", "eV": {"r²SCAN+rVV10": -3.01, "rev-vdW-DF2": -2.54, "RPBE": -1.2}, "agreement": "The slab's 2 methods with dispersion agree on the sign, and span 0.47 eV, or 16% of r²SCAN+rVV10's value. RPBE, without dispersion, has the same sign as r²SCAN+rVV10.", "zero_point_term_to_add_eV": {"r²SCAN+rVV10": 0.1}}, {"quantity": "reverse barrier, for a part of the step, with further reactions", "definition": "The energy of the saddle less that of the path's end. It isn't that of the equation as written, since other bonds have changed too (in the path's end, Pt50–Al65, Pt51–Al65, Pt55–Al65 and Pt56–C74 formed, and Al65–C74 parted).", "eV": {"r²SCAN+rVV10": 0.79, "rev-vdW-DF2": 0.79, "RPBE": 0.82}, "agreement": "The slab's 2 methods with dispersion span 0.00 eV, or 0% of r²SCAN+rVV10's value.", "zero_point_term_to_add_eV": {"r²SCAN+rVV10": -0.01}}, {"quantity": "reaction energy, with further reactions", "definition": "The energy of the path's end less that of the reactants apart. It's negative where the step releases energy. The product is the minimum in which this path ends, and may not be the lowest. It isn't that of the equation as written, since other bonds have changed too (in the path's end, Pt50–Al65, Pt51–Al65, Pt55–Al65 and Pt56–C74 formed, and Al65–C74 parted).", "eV": {"r²SCAN+rVV10": -3.8, "rev-vdW-DF2": -3.34, "RPBE": -2.02}, "agreement": "The slab's 2 methods with dispersion agree on the sign, and span 0.46 eV, or 12% of r²SCAN+rVV10's value. RPBE, without dispersion, has the same sign as r²SCAN+rVV10.", "zero_point_term_to_add_eV": {"r²SCAN+rVV10": 0.11}}], "notes": ["No rate is given, since the barrier or the vibrations that were calculated don't support one."], "states": {"about": "All of these are r²SCAN+rVV10's, unless a key names another method. An atom's number is its place in the cell, and a bonded neighbour is any atom within about 1.3 times the sum of the covalent radii, which at a saddle can be a mere contact. Energies count from the surface before the step, with any arriving gas far away. An imaginary wavenumber is from DFT's curvature along a direction that the optimiser's model gave, so its size is a lower limit. Where a molecule has no bound empty level, its LUMO is a state of its box. A d band's centre is taken from 10 eV below the Fermi level to 5 eV above. The dipole is the whole cell's, and is positive where its positive end is on top.", "in_order": [{"state": "the surface before the step", "is": "a minimum", "bonded_neighbours_Å": {"Pt60": "9 Pt at 2.77 to 2.79"}, "bader_charges_e": {"Pt60": -0.05}, "work_function_eV": 5.82, "d_band_centres_from_the_fermi_level_eV": {"Pt60": -2.43}, "dipole_e_Å": 0.0}, {"state": "the arriving gas", "is": "a molecule of AlC₃H₉", "lengths_Å": {"Al65–C66": 1.95}, "bonded_neighbours_Å": {"Al65": "C66 1.95, C70 1.95, C74 1.95", "C66": "H69 1.09, H68 1.09, H67 1.10, Al65 1.95"}, "bader_charges_e": {"Al65": 2.35, "C66": -0.75}, "homo_lumo_gap_eV": {"r²SCAN+rVV10": 5.74}}, {"state": "the path's start", "is": "a minimum", "energy_eV": -3.06, "lengths_Å": {"Al65–C66": 2.52, "Al65–Pt60": 2.51, "C66–Pt60": 2.1}, "bonded_neighbours_Å": {"Pt60": "C66 2.10, Al65 2.51, 9 Pt at 2.76 to 3.01", "Al65": "C70 1.94, C74 2.51, C66 2.52, Pt55 2.36, Pt60 2.51, Pt56 2.52", "C66": "H69 1.09, H67 1.09, H68 1.10, Pt60 2.10, Al65 2.52"}, "bader_charges_e": {"Pt60": -0.22, "Al65": 2.3, "C66": -0.21, "sum over the atoms from the gas": 1.31}, "work_function_eV": 4.84, "dipole_e_Å": 0.57, "other_bonds_since_the_reactants": "Pt55–Al65, Pt56–Al65 and Pt56–C74 formed, and Al65–C74 parted"}, {"state": "the saddle", "is": "a saddle", "energy_eV": -3.01, "lengths_Å": {"Al65–C66": 2.86, "Al65–Pt60": 2.82, "C66–Pt60": 2.07}, "imaginary_wavenumber_per_cm": 88, "bonded_neighbours_Å": {"Pt60": "C66 2.07, 9 Pt at 2.78 to 3.02, Al65 2.82", "Al65": "C70 1.94, C74 2.46, Pt55 2.33, Pt56 2.43, Pt60 2.82, Pt51 3.11", "C66": "H69 1.09, H67 1.09, H68 1.09, Pt60 2.07"}, "bader_charges_e": {"Pt60": -0.04, "Al65": 2.27, "C66": -0.13, "sum over the atoms from the gas": 1.33}, "work_function_eV": 4.84, "dipole_e_Å": 0.57, "other_bonds_since_the_reactants": "Pt51–Al65, Pt55–Al65, Pt56–Al65 and Pt56–C74 formed, and Al65–C74 parted"}, {"state": "the path's end", "is": "a minimum", "energy_eV": -3.8, "lengths_Å": {"Al65–C66": 4.55, "Al65–Pt60": 4.64, "C66–Pt60": 2.06}, "bonded_neighbours_Å": {"Pt60": "C66 2.06, 9 Pt at 2.77 to 2.93", "Al65": "C70 1.94, Pt50 2.42, Pt51 2.45, Pt55 2.45", "C66": "H68 1.09, H69 1.09, H67 1.09, Pt60 2.06"}, "bader_charges_e": {"Pt60": 0.08, "Al65": 2.22, "C66": -0.07, "sum over the atoms from the gas": 1.45}, "work_function_eV": 4.98, "dipole_e_Å": 0.48, "other_bonds_since_the_reactants": "Pt50–Al65, Pt51–Al65, Pt55–Al65 and Pt56–C74 formed, and Al65–C74 parted"}]}, "structures": {"about": "Positions in Å of the reacting groups and the atoms that hold them, with the vacuum along +z. The slab is periodic in its plane, so two bonded atoms may be printed a cell apart. The minima and saddles are r²SCAN+rVV10's.", "the path's start": "Pt50 4.16 -0.79 12.78; Pt51 2.75 1.61 12.80; Pt55 5.55 1.53 12.80; Pt56 4.10 4.08 13.09; Pt60 7.00 4.08 13.09; Al65 5.55 2.87 14.75; C66 7.49 4.44 15.11; H67 7.83 3.55 15.64; H68 6.69 4.94 15.66; H69 8.33 5.14 15.09; C70 5.55 2.23 16.57; H71 6.38 1.53 16.72; H72 4.62 1.67 16.76; H73 5.63 3.02 17.32; C74 3.63 4.44 15.11; H75 4.47 4.80 15.72; H76 2.90 5.25 15.10; H77 3.15 3.57 15.58", "the saddle": "Pt50 4.17 -0.80 12.78; Pt51 2.80 1.63 12.85; Pt55 5.62 1.52 12.77; Pt56 4.07 4.15 13.08; Pt60 6.95 4.02 13.12; Al65 5.07 2.66 14.72; C66 7.43 4.22 15.13; H67 7.59 3.25 15.60; H68 6.65 4.79 15.65; H69 8.36 4.79 15.20; C70 5.12 2.13 16.58; H71 5.91 1.39 16.73; H72 4.17 1.65 16.85; H73 5.28 2.96 17.27; C74 3.62 4.62 15.09; H75 4.49 4.92 15.67; H76 2.96 5.49 15.04; H77 3.05 3.84 15.61", "the path's end": "Pt50 4.16 -0.85 12.85; Pt51 2.74 1.61 12.87; Pt55 5.58 1.61 12.89; Pt56 4.14 4.04 13.03; Pt60 6.96 4.01 13.00; Al65 4.14 0.74 14.68; C66 7.24 4.05 15.04; H67 6.86 3.11 15.45; H68 6.68 4.90 15.43; H69 8.30 4.16 15.27; C70 4.13 0.72 16.62; H71 3.63 -0.18 16.98; H72 3.59 1.59 17.01; H73 5.14 0.73 17.01; C74 3.92 4.23 15.07; H75 4.60 3.54 15.56; H76 4.16 5.26 15.35; H77 2.88 4.01 15.34"}, "notes_on_the_results": {"doubts": ["At the path's start Al65–C66 parted already. No saddle was located for that, and one may lie higher.", "By the path's start, Pt55–Al65, Pt56–Al65 and Pt56–C74 formed, and Al65–C74 parted too. The equation doesn't show that, and the energies include it.", "By the path's end, Pt50–Al65 and Pt51–Al65 formed too. The equation doesn't show that, and the energies include it.", "The program warned of the electronic state or energy of the surface before the step (unconfirmed nonmagnetic state).", "The program warned of the electronic state or energy of the path's start (unconfirmed nonmagnetic state).", "The program warned of the electronic state or energy of the saddle (unconfirmed nonmagnetic state).", "The program warned of the electronic state or energy of the path's end (unconfirmed nonmagnetic state)."]}, "run_times": ["search for the step's paths with the learned potential PET-MAD and D3(BJ) (77 atoms): 3,122 s on 16 vCPUs (AMD EPYC).", "first guesses at the step's saddles with the learned potential PET-MAD and D3(BJ) (77 atoms): 193 s on 16 vCPUs (Intel Xeon).", "searches for saddles and their ends with a learned potential, and not DFT, 3 runs (77 atoms): 19 to 142 s each on one shared H100.", "turning groups about their bonds, with no energies: 2 s on 4 vCPUs (Intel Xeon).", "relaxations with a learned potential, and not DFT, 2 runs (77 atoms): 46 to 50 s each on one shared H100.", "checks of the proposed structures with the learned potential PET-MAD and D3(BJ), 2 runs (77 atoms): 24 to 93 s each on 8 vCPUs (Intel Xeon).", "r²SCAN+rVV10 relaxation in our DFT code, with the learned potential PET-MAD choosing the steps, 8 runs (64 to 77 atoms): 84 to 529 s each on 16 vCPUs (AMD EPYC, Intel Xeon).", "r²SCAN+rVV10 single point in our DFT code, with a search for lower electronic states, 11 runs (64 to 77 atoms): 1,506 to 9,790 s each on 16 vCPUs (AMD EPYC, AMD EPYC 9755, Intel Xeon).", "r²SCAN+rVV10 relaxation of a molecule in our DFT code, with the learned potential PET-MAD choosing the steps (13 atoms): 36 s on 8 vCPUs (AMD EPYC).", "r²SCAN+rVV10 single point of a molecule in our DFT code, with a search for lower electronic states (13 atoms): 57 s on 8 vCPUs (AMD EPYC).", "r²SCAN+rVV10 search for saddles and their ends in our DFT code, with the learned potential PET-MAD choosing the steps (77 atoms): 7,004 s on 16 vCPUs (AMD EPYC).", "search for the lowest product with the learned potential PET-MAD and D3(BJ) (77 atoms): 382 s on 16 vCPUs (AMD EPYC).", "rev-vdW-DF2 single point of a molecule in our DFT code, with a search for lower electronic states (13 atoms): 33 s on 8 vCPUs (AMD EPYC).", "RPBE single point of a molecule in our DFT code, with a search for lower electronic states (13 atoms): 16 s on 8 vCPUs (AMD EPYC).", "rev-vdW-DF2 single point in our DFT code, with a search for lower electronic states (64 atoms): 333 s on 16 vCPUs (AMD EPYC).", "RPBE single point in our DFT code, with a search for lower electronic states (64 atoms): 292 s on 16 vCPUs (AMD EPYC).", "rev-vdW-DF2 single points on 3 structures in our DFT code, with a search for lower electronic states (77 atoms): 6,067 s on 16 vCPUs (Intel Xeon).", "RPBE single points on 3 structures in our DFT code, with a search for lower electronic states (77 atoms): 5,806 s on 16 vCPUs (Intel Xeon).", "r²SCAN+rVV10 force constants by finite differences in our DFT code, 4 runs (64 to 77 atoms): 145 to 11,641 s each on 16 vCPUs (AMD EPYC, Intel Xeon).", "r²SCAN+rVV10 force constants by finite differences in our DFT code (13 atoms): 528 s on 8 vCPUs (AMD EPYC)."]}